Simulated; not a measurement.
{"formula": "CsPrMo2O8", "space_group": "Pccm", "property": "electric field gradients and quadrupole couplings", "method": {"name": "r²SCAN", "program": "our DFT code", "known_error": "In our tests on 74 crystals, 83 quadrupole couplings of various elements lay typically 10% from the measured ones, and within 25% four times in five, though small ones can be far off."}, "notes": ["The gradients are for atoms at rest. Vzz is the tensor's principal value of largest size. A coupling is the size of eQVzz/h, for the isotope's tabulated quadrupole moment Q (Stone, IAEA, INDC(NDS)-0833, 2021). A site's number counts its element's sites in the structure's order.", "Any hyperfine field from the 4f moments of Pr is left out.", "The remaining notes are on the crystal's structure and ground state.", "Pr is calculated as trivalent, with its 4f electrons held in the core, so their moment and levels are left out. Its PAW file is pslibrary's, regenerated with an added f projector that was set by agreement with VASP.", "Pr's filled 4f level can really lie above the anions' bands, and narrow the gap greatly.", "The gap in r²SCAN is usually too narrow, unless a real 4f level lies inside it."], "caution": "Some of these results are doubtful; see the notes after them.", "structure": {"cell": {"a": 5.139, "b": 9.659, "c": 8.322}, "sites": [["Cs", "2e", 0, 0, 0.25], ["Pr", "2g", 0, 0.5, 0.25], ["Mo", "4q", 0.4814, 0.2991, 0], ["O", "4q", 0.2581, 0.5711, 0], ["O", "4q", 0.376, 0.862, 0], ["O", "8r", 0.27, 0.3075, 0.1687]], "relaxed_in": "r²SCAN", "starting_structure": "a measured one from the Crystallography Open Database"}, "values": {"sites": {"Cs": {"Vzz_1e21_V_per_m2": 5.78, "asymmetry": 0.61, "isotope": "133Cs", "quadrupole_coupling_size_MHz": 0.479, "highest_NQR_line_MHz": 0.099}, "Pr": {"Vzz_1e21_V_per_m2": null}, "Mo": {"Vzz_1e21_V_per_m2": -7.15, "asymmetry": 0.33, "isotope": "95Mo", "quadrupole_coupling_size_MHz": 3.8, "highest_NQR_line_MHz": 1.12}, "O1": {"Vzz_1e21_V_per_m2": 3.03, "asymmetry": 1.0, "isotope": "17O", "quadrupole_coupling_size_MHz": 1.87, "highest_NQR_line_MHz": 0.496}, "O2": {"Vzz_1e21_V_per_m2": 0.9, "asymmetry": 0.0, "Vzz_axis": "at 26° to its shortest bond (to Mo)", "isotope": "17O", "quadrupole_coupling_size_MHz": 0.557, "highest_NQR_line_MHz": 0.167}, "O3": {"Vzz_1e21_V_per_m2": 2.74, "asymmetry": 0.91, "Vzz_axis": "towards a neighbouring Mo", "isotope": "17O", "quadrupole_coupling_size_MHz": 1.7, "highest_NQR_line_MHz": 0.455}}}, "ground_state": {"method": "r²SCAN", "program": "our DFT code", "energy_above_hull_meV_per_atom": 0, "magnetic_order_without_4f_moments": "none"}, "notes_on_the_results": {"notes": ["In 10²¹ V/m², Vzz comes out as −9.41 (asymmetry 0.26) at Pr. That isn't given as a value, since the 4f electrons are frozen as a round shell, which leaves out their own gradient.", "By Löwdin's projections, O1's p orbital along the axis of Vzz holds 1.56 electrons, and the two across it 1.68 each on average; O2's p orbital along the axis of Vzz holds 1.52 electrons, and the two across it 1.58 each on average; O3's p orbital along the axis of Vzz holds 1.53 electrons, and the two across it 1.65 each on average. These counts move charge from anions to cations, so they compare only between sites with like neighbours, and to about 0.03 electron. In our tests an imbalance of under 0.2 electron followed the gradient poorly.", "Where the asymmetry is near 1, Vzz's sign and axis say little."]}, "run_times": {"this_property": ["Our DFT code, r²SCAN single point with electric field gradients (24 atoms, 108 k-points): 12 s on 16 vCPUs (AMD EPYC).", "Our DFT code, r²SCAN single point (24 atoms, 108 k-points): 9 s on 16 vCPUs (AMD EPYC).", "Together these used 5.6 vCPU-minutes."]}}